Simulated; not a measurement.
{"formula": "ZrNbZn17", "space_group": "R3m", "property": "magnetic ground state among collinear orders", "method": {"name": "r²SCAN", "program": "dft", "known_error": "On metals with no moment on V to Ni or in an f shell in our tests, it told rightly whether a magnet has a net moment or is an antiferromagnet in 4 of 7, gave moments to 7 of 18 that have no magnetic order, and made weak magnets' moments several times too large. Its competing phases and elements may have used any of our builds. Put on one zero, their energies agreed within 0.13 meV per atom in nine of ten, but about one magnetic run in fifty ended in another state."}, "notes": ["The moments are spins alone, and a site's is that within a sphere whose radius is about 0.4 of its atom's shortest bond."], "caution": "Some of these results are doubtful; see the notes after them.", "values": {"magnetic_order": "antiferromagnetic", "kind_of_order_is_decided_in_this_method": false, "net_moment_μB_per_formula_unit": 0.0, "site_moments_μB": {"Zr": [0.06, -0.06], "Nb": [0.27, -0.27]}, "list_of_orders": [{"order": "the ground state's order (spins opposed in all of the Nb–Nb pairs at 6.55 Å)", "energy_meV_per_magnetic_atom": -4.6}, {"order": "no moments", "energy_meV_per_magnetic_atom": 0}]}, "structure": {"cell": {"a": 8.66, "c": 12.711}, "sites": [["Zr", "3a", 0, 0, -0.0012], ["Nb", "3a", 0, 0, 0.3336], ["Zn", "3a", 0, 0, 0.5598], ["Zn", "3a", 0, 0, 0.7618], ["Zn", "9b", 0.1655, 0.8345, 0.1469], ["Zn", "9b", 0.1714, 0.8286, 0.5003], ["Zn", "9b", 0.1785, 0.8215, 0.8462], ["Zn", "18c", 0.0297, 0.3598, 0.3312]], "relaxed_in": "r²SCAN", "starting_structure": "a calculated one from the Alexandria database"}, "ground_state": {"method": "r²SCAN", "program": "dft", "energy_above_hull_meV_per_atom": 52}, "notes_on_the_results": {"notes": ["By their coarse meshes of k-points, the list's energies can be several meV off.", "The magnetic order is undecided, since the lowest states are too close to rank with confidence. The values are for one of them. Spins are opposed in all of the Nb–Nb pairs at 6.55 Å and in none at 8.66 Å. The spins form alternating (001) layers, 4.2 Å apart. Only some starts reach its moments, and DFT often gives such a metal moments that the real one lacks, so this one's may not be real.", "This is the lowest state found from six collinear starts. The list's distances and energies, per Nb, are from rougher runs with fewer k-points, on the structure relaxed from parallel spins. With the full k-points, and relaxed only where that promised a gain, this state lies 0.9 meV per Nb below the state without moments. Relaxing this order promised next to no gain, so its structure is the one to which the parallel start relaxed."]}}